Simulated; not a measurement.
{"formula": "Ca2Pd3AgSn4", "space_group": "P-4m2", "property": "electric field gradients and quadrupole couplings", "method": {"name": "r²SCAN", "program": "our DFT code", "known_error": "In our tests on 74 crystals, 83 quadrupole couplings of various elements lay typically 10% from the measured ones, and within 25% four times in five, though small ones can be far off."}, "notes": ["The gradients are for atoms at rest. Vzz is the tensor's principal value of largest size. A coupling is the size of eQVzz/h, for the isotope's tabulated quadrupole moment Q (Stone, IAEA, INDC(NDS)-0833, 2021). A site's number counts its element's sites in the structure's order.", "Spin–orbit coupling is left out, which can move the gradients at and beside Sn. In our tests it moved some heavy elements' by next to nothing, and Bi's in Bi₂Se₃ by over half."], "caution": "Some of these results are doubtful; see the notes after them.", "structure": {"cell": {"a": 4.54, "c": 11.022}, "sites": [["Ca", "2g", 0, 0.5, 0.2457], ["Pd", "1a", 0, 0, 0], ["Pd", "2g", 0, 0.5, 0.6301], ["Ag", "1b", 0.5, 0.5, 0], ["Sn", "1c", 0.5, 0.5, 0.5], ["Sn", "1d", 0, 0, 0.5], ["Sn", "2g", 0, 0.5, 0.8662]], "relaxed_in": "r²SCAN", "starting_structure": "a calculated one from the Alexandria database"}, "values": {"sites": {"Ca": {"Vzz_1e21_V_per_m2": 0.82, "asymmetry": 0.28, "Vzz_axis": "along c", "isotope": "43Ca", "quadrupole_coupling_size_MHz": 0.806, "highest_NQR_line_MHz": 0.171}, "Pd1": {"Vzz_1e21_V_per_m2": 1.18, "asymmetry": 0.0, "isotope": "105Pd", "quadrupole_coupling_size_MHz": 18.8, "highest_NQR_line_MHz": 5.63}, "Pd2": {"Vzz_1e21_V_per_m2": -1.39, "asymmetry": 0.17, "isotope": "105Pd", "quadrupole_coupling_size_MHz": 22.1, "highest_NQR_line_MHz": 6.6}, "Ag": {"Vzz_1e21_V_per_m2": 1.78, "asymmetry": 0.0}, "Sn1": {"Vzz_1e21_V_per_m2": -10.0, "asymmetry": 0.0}, "Sn2": {"Vzz_1e21_V_per_m2": -10.7, "asymmetry": 0.0}, "Sn3": {"Vzz_1e21_V_per_m2": 0.79, "asymmetry": 0.96}}}, "ground_state": {"method": "r²SCAN", "program": "our DFT code", "energy_above_hull_meV_per_atom": 44, "magnetic_order": "none"}, "notes_on_the_results": {"notes": ["The gradient at Pd1 and Pd2 is what is left of large parts that cancel. In our repeats of gradients over 0.3 × 10²¹ V/m² that passed our other checks, our DFT code's and VASP's sizes differed by over a quarter at 3 of 36 sites of Pd and 12 of 55 of Pt.", "At Pd1, Pd2, Ag, Sn1, Sn2 and Sn3, a coarser mesh of k-points may change the gradient by up to a quarter, or by 0.04 × 10²¹ V/m² where it is small.", "Where the asymmetry is near 1, Vzz's sign and axis say little."]}, "run_times": {"this_property": ["Our DFT code, r²SCAN single point with electric field gradients (10 atoms, 1,690 k-points): 28 s on 16 vCPUs (AMD EPYC).", "Our DFT code, r²SCAN single point with electric field gradients (10 atoms, 784 k-points): 39 s on 4 vCPUs (AMD EPYC).", "Together these used 10 vCPU-minutes."]}}